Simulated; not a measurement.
{"formula": "CsSi", "space_group": "P-43n", "property": "relaxed structure and formation energy", "method": {"name": "r²SCAN", "program": "our DFT code", "known_error": "On alloys and other crystals with few anions or none in our tests, it missed measured formation enthalpies by 0.05 eV per atom and volumes by 1.5% on average. Its competing phases and elements may have used any of our builds. Put on one zero, their energies agreed within 0.13 meV per atom in nine of ten, but about one magnetic run in fifty ended in another state."}, "notes": ["A learned potential took the relaxation's first steps, and DFT finished it. No distortion of lower symmetry was looked for, except any that an order of spins or orbitals brings, so the crystal may be unstable against one.", "The hull is built from a list of measured and predicted phases of these elements, in the same method. Most of those were relaxed by a learned potential and then loosely by DFT, which in a few left the potential's cell as it was.", "A label such as Cs1 counts that element's sites, in the structure's order.", "The formation energy is relative to bcc Cs and diamond Si.", "The gap in r²SCAN is typically 20 to 30% too narrow, by our tests."], "structure": {"cell": {"a": 13.621}, "sites": [["Cs", "8e", 0.1666, 0.1666, 0.1666], ["Cs", "24i", 0.0661, 0.1416, 0.6628], ["Si", "8e", 0.4373, 0.4373, 0.4373], ["Si", "24i", 0.0587, 0.4329, 0.6882]], "relaxed_in": "r²SCAN", "before_relaxation": {"source": "a measured one from the Crystallography Open Database", "space_group": "P-43n", "cell": {"a": 13.51}, "sites": [["Cs", "8e", 0.1683, 0.1683, 0.1683], ["Cs", "24i", 0.0649, 0.1423, 0.6639], ["Si", "8e", 0.4366, 0.4366, 0.4366], ["Si", "24i", 0.0591, 0.4317, 0.6876]]}}, "values": {"formation_energy_eV_per_atom": -0.167, "energy_above_hull_meV_per_atom": 0, "cohesive_energy_eV_per_atom": 2.84, "band_gap_eV": 1.89, "gap_is_direct": true, "least_direct_gap_eV": 1.89, "density_g_per_cm3": 3.39, "volume_Å3_per_atom": 39.49, "magnetic_order": "none", "dimensions_of_bonding": 3, "is_polar": false, "nearest_neighbours_Å": {"Si–Si": 2.41, "Cs–Si": 3.59}, "neighbours": {"Cs1": "6 Si (3 at 3.71 and 3 at 3.99 Å) and 6 Cs (3 at 3.94 and 3 at 4.48 Å)", "Cs2": "6 Si at 3.59 to 3.98 Å and 5 Cs at 3.94 to 4.49 Å", "Si1": "3 Si at 2.41 Å and 6 Cs (3 at 3.71 and 3 at 3.89 Å)", "Si2": "3 Si (2 at 2.41 and 1 at 2.43 Å) and 6 Cs at 3.59 to 3.99 Å"}, "lowest_mixture_of_other_formulas": [{"formula": "Cs", "share_of_atoms": 0.5}, {"formula": "Si", "share_of_atoms": 0.5}], "energy_above_that_mixture_meV_per_atom": -167}, "measured": ["Measured at an unlisted temperature: a = 13.510 Å (Zeitschrift für Kristallographie - New Crystal Structures 220, 525, 2005; COD 8102923). The relaxed volume is 2.5% larger. In the measured cell, the relaxed fractional coordinates put every atom within 0.04 Å of its measured place.", "Measured: volume 38.53 Å³/atom (293 K, diffraction)."], "notes_on_the_results": {"notes": ["Only estimates put some other structures of this formula higher, so one may still be lower. They rest on stored DFT results in VASP's r²SCAN, shifted by a fit to the scale of our DFT code's r²SCAN. Only the shift depends on structures that a learned potential relaxed. The nearest are in space groups C2/c and I4_1/acd, and are estimated to lie about 15 and 15 meV per atom higher.", "The relaxed crystal is itself among the listed phases, one from the Materials Project, and the Materials Project or the COD lists a sample in its space group.", "No moments survive from a start with parallel spins.", "The band gap is direct, at M."]}, "run_times": {"relaxation_and_ground_state": ["The learned potential PET-MAD, first guess at the structure, which DFT may not use (64 atoms): 11 s on 4 vCPUs (AMD EPYC).", "Our DFT code, r²SCAN single point (64 atoms, 4 k-points, spin-polarised): 18 s on 16 vCPUs (AMD EPYC).", "Our DFT code, r²SCAN relaxation, 2 runs (64 atoms): 21 s (4 k-points, 5 steps) and 22 s (3×3×3 k-mesh, 2 steps) on 16 vCPUs (AMD EPYC).", "Our DFT code, r²SCAN single point with band energies, 3 runs (64 atoms, 4 k-points): from 78 s to 87 s (both of those: bands at 21 k-points) on 16 vCPUs (AMD EPYC), summing to 4.1 min.", "Together these used 83 vCPU-minutes."]}}